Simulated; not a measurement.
{"formula": "ZrMnP", "space_group": "P-62m", "property": "relaxed structure and formation energy", "method": {"name": "r²SCAN", "program": "dft", "known_error": "On magnetic metals in our tests, it missed measured formation enthalpies by 0.08 eV per atom and volumes by 2% on average. Its competing phases and elements may have used any of our builds. Put on one zero, their energies agreed within 0.13 meV per atom in nine of ten, but about one magnetic run in fifty ended in another state."}, "notes": ["A learned potential took the relaxation's first steps, and DFT finished it. No distortion of lower symmetry was looked for, except any that an order of spins or orbitals brings, so the crystal may be unstable against one.", "The hull is built from a list of measured and predicted phases of these elements, in the same method. Most of those were relaxed by a learned potential and then loosely by DFT, which in a few left the potential's cell as it was.", "In our tests the cohesive energies of 22 transition metals missed by 0.4 eV per atom on average, and a compound carries its elements' errors in proportion.", "The states at the Fermi level are averaged over about 0.1 eV.", "A label such as P1 counts that element's sites, in the structure's order.", "A non-collinear magnetic order, of which none was calculated, may be lower.", "r²SCAN can give a metal moments that are too large, or that the real one lacks, and can choose the wrong order.", "r²SCAN's large moments on Mn made several metals' volumes over 5% too large in our tests."], "caution": "Some of these results are doubtful; see the notes after them.", "structure": {"cell": {"a": 6.604, "c": 3.644}, "sites": [["Zr", "3f", 0.4075, 0, 0], ["Mn", "3g", 0.7557, 0, 0.5], ["P", "1a", 0, 0, 0], ["P", "2d", "1/3", "2/3", 0.5]], "relaxed_in": "r²SCAN", "before_relaxation": {"source": "a calculated one from the Open Quantum Materials Database", "space_group": "P-62m", "cell": {"a": 6.475, "c": 3.55}, "sites": [["Zr", "3f", 0.4104, 0, 0], ["Mn", "3g", 0.7595, 0, 0.5], ["P", "1a", 0, 0, 0], ["P", "2d", "1/3", "2/3", 0.5]]}}, "values": {"formation_energy_eV_per_atom": -1.066, "energy_above_hull_meV_per_atom": 30, "cohesive_energy_eV_per_atom": 5.17, "band_gap_eV": 0.0, "states_at_fermi_level_per_eV_per_atom": 0.49, "unenhanced_sommerfeld_coefficient_mJ_per_K2_per_mol_of_atoms": 1.16, "density_g_per_cm3": 6.41, "volume_Å3_per_atom": 15.29, "magnetic_order": "antiferromagnetic", "kind_of_order_is_decided_in_this_method": true, "net_moment_μB_per_formula_unit": 0.0, "dimensions_of_bonding": 3, "is_polar": false, "nearest_neighbours_Å": {"Mn–P": 2.43, "Zr–P": 2.69}, "neighbours": {"Zr": "5 P (1 at 2.69 and 4 at 2.71 Å), 6 Mn (2 at 2.93 and 4 at 2.97 Å) and 4 Zr at 3.47 Å", "Mn": "4 P (2 at 2.43 and 2 at 2.55 Å), 2 Mn at 2.80 Å and 6 Zr (2 at 2.93 and 4 at 2.97 Å) [MnP₄ tetrahedron, angles 97 to 116°]", "P1": "6 Mn at 2.43 Å and 3 Zr at 2.69 Å [PMn₆Zr₃ tricapped trigonal prism]", "P2": "3 Mn at 2.55 Å and 6 Zr at 2.71 Å [PMn₃Zr₆ tricapped trigonal prism]"}, "lowest_mixture_of_other_formulas": [{"formula": "ZrP", "space_group": "P6_3/mmc", "share_of_atoms": 0.667, "formation_energy_eV_per_atom": -1.557, "structure_is_from": "the Materials Project"}, {"formula": "Mn", "share_of_atoms": 0.333}], "energy_above_that_mixture_meV_per_atom": -28}, "measured": ["Measured on ZrMnP (Pnma): net moment 0.633 μB/atom (at 50 K, by magnetometry, on a single crystal).", "Measured on ZrMnP (orthorhombic TiNiSi-type, Pnma): saturation moment per atom 0.6333 μB (single crystal, 50 K, magnetometry).", "Measured on ZrMnP (orthorhombic TiNiSi-type, Pnma): saturation moment per atom 0.6 μB (2 K, magnetometry)."], "notes_on_the_results": {"notes": ["Through its 5 P, Zr shares edges with 6 Zr and 6 Mn, and corners with 10 Zr (Zr–P–Zr 120 to 137°) and 6 Mn. Through its 4 P, Mn shares edges with 6 Zr and 2 Mn, and corners with 6 Zr and 10 Mn (Mn–P–Mn 97 to 141°).", "The formation energy is relative to ω-Zr (lower in r²SCAN than its usual form), antiferromagnetic δ-Mn (lower in r²SCAN than its usual form) and black P (measured enthalpies usually start from red P or else from white P, which lies higher).", "The crystal lies 30 meV per atom above another structure of this formula, one from the Materials Project in space group Pnma. That structure has a formation energy of −1.096 eV per atom and 14.8 Å³ per atom, and is listed with 12 atoms in its primitive cell. On its own mesh of k-points, that structure's gap is zero in r²SCAN (a full calculation may find another magnetic order, and a gap that differs by about 1 eV). The Materials Project or the COD lists a sample in that space group.", "The relaxed crystal is itself among the listed phases, one built by analogy with a form of TiMnP.", "In its magnetic order, a distortion strains the crystal by up to 0.2% and shifts atoms by up to 0.01 Å, which is averaged out in the structure that is given."]}, "run_times": {"relaxation_and_ground_state": ["The learned potential PET-OMat, first guess at the structure, which DFT may not use (9 atoms): 8 s on 4 vCPUs (Intel Xeon).", "r²SCAN single point, 5 runs (9 atoms, spin-polarised): from 14 s (112 k-points) to 29 s (832 k-points) on 4 vCPUs (Intel Xeon), summing to 1.7 min.", "r²SCAN single point, 10 runs (spin-polarised): from 15 s (18 atoms, 6×6×6 k-mesh, light settings) to 1.7 min (18 atoms, 416 k-points) on 16 vCPUs, summing to 5.2 min.", "r²SCAN relaxation, 3 runs (spin-polarised): from 25 s (9 atoms, 396 k-points, 6 steps) to 39 s (18 atoms, 150 k-points, 5 steps) on 16 vCPUs (Intel Xeon), summing to 98 s.", "r²SCAN single point with band energies (18 atoms, 416 k-points, bands at 167 k-points, spin-polarised): 2.0 min on 16 vCPUs (Intel Xeon).", "Together these used 2.5 vCPU-hours."]}}